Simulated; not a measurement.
{"formula": "NiPt", "space_group": "C2/m", "property": "magnetic ground state among collinear orders", "method": {"name": "r²SCAN", "program": "dft", "known_error": "On metals of V to Ni other than oxides and halides in our tests, it told rightly whether a magnet has a net moment or is an antiferromagnet in 82 of 96, made strong magnets' net moments 14% too large on average, and gave moments to 13 of 22 that have no magnetic order. Its competing phases and elements may have used one too. Put on one zero, their energies agreed within 0.13 meV per atom in nine of ten, but about one magnetic run in fifty ended in another state."}, "notes": ["The moments are spins alone, and a site's is that within a sphere whose radius is about 0.4 of its atom's shortest bond.", "The values with spin–orbit coupling rest on a further run, with no atom moved and the spins started along c. All the others leave it out.", "Moments that are too large can reverse the polarisation's sign, as they do in iron.", "In our tests r²SCAN made most magnetic metals' net moments too large, a few by over half. A weak moment can be several times too large, and even a large one may not be real."], "caution": "Some of these results are doubtful; see the notes after them.", "structure": {"cell": {"a": 8.833, "b": 2.711, "c": 4.484, "beta": 101.89}, "sites": [["Ni", "4i", 0.1307, 0, 0.3702], ["Pt", "4i", 0.3803, 0, 0.146]], "relaxed_in": "r²SCAN", "starting_structure": "a calculated one from the Alexandria database"}, "values": {"magnetic_order": "ferromagnetic", "kind_of_order_is_decided_in_this_method": true, "net_moment_μB_per_formula_unit": 1.26, "magnetisation_T": 0.56, "site_moments_μB": {"Ni": 0.95, "Pt": 0.39}, "spin_polarisation_at_fermi_level_percent": -69, "with_spin_orbit": {"sizes_of_spin_moments_μB": {"Ni": 0.92, "Pt": 0.36}, "net_spin_moment_μB_per_formula_unit": 1.2}, "without_it_on_the_same_k_points": {"sizes_of_spin_moments_μB": {"Ni": 0.95, "Pt": 0.38}, "net_spin_moment_μB_per_formula_unit": 1.25}, "list_of_orders": [{"order": "parallel spins", "energy_meV_per_magnetic_atom": 0}, {"order": "spins opposed in none of the Ni–Ni pairs at 2.58 Å, none at 2.78 Å and all at 3.64 Å (0.1 μB on Pt)", "energy_meV_per_magnetic_atom": 65}, {"order": "spins opposed in none of the Ni–Ni pairs at 2.58 Å, all at 2.78 Å and all at 3.64 Å (0.1 μB on Pt)", "energy_meV_per_magnetic_atom": 75}, {"order": "spins opposed in half of the Ni–Ni pairs at 2.58 Å, all at 2.78 Å and all at 3.64 Å (no moment on Pt)", "energy_meV_per_magnetic_atom": 78}, {"order": "spins opposed in all of the Ni–Ni pairs at 2.58 Å, all at 2.78 Å and none at 3.64 Å (0.1 μB on Pt)", "energy_meV_per_magnetic_atom": 82}]}, "measured": ["Measured on Ni0.5Pt0.5 (alloy, Fm-3m): ordered moment 0.28 μB (for Ni, magnetic diffuse neutron scattering).", "Measured on Ni0.5Pt0.5 (alloy, Fm-3m): ordered moment 0.17 μB (for Pt, magnetic diffuse neutron scattering).", "Measured on Ni0.5Pt0.5 (alloy, Fm-3m): saturation moment per atom 0.22 μB (average moment per atom).", "Measured on NiPt (disordered, Fm-3m): saturation moment per atom 0.25 μB (disordered, vibrating sample magnetometer)."], "ground_state": {"method": "r²SCAN", "program": "dft", "energy_above_hull_meV_per_atom": 35}, "notes_on_the_results": {"notes": ["By their coarse meshes of k-points, the list's energies can be several meV off.", "The polarisation is averaged over about 0.1 eV, and is negative since it favours the minority spin.", "The crystal lies 35 meV per atom above another structure of this formula, one from the Materials Project in space group P4/mmm.", "This is the lowest state found from 25 collinear starts. The list's distances and energies, per Ni, are from rougher runs with fewer k-points, on the structure relaxed from parallel spins. With the two compared states relaxed and with the full k-points, the best other state lies 56 meV per Ni higher. The list leaves out further states, from +81 up."]}}